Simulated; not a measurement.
{"formula": "Sr2CuRhO6", "space_group": "I4/m", "property": "Bader charges", "method": {"name": "r²SCAN, with Bader's analysis of the density", "program": "our DFT code", "known_error": "In our tests on over 100 crystals, our DFT code's and VASP's mean charges of an element differed by 0.01 e in the median, and by about 0.3 e at most, in perchlorates, where our DFT code's match a calculation with all the electrons."}, "notes": ["A Bader charge is not an oxidation state: in a salt it's usually smaller, and in an alloy it also counts how the atoms share the space.", "Our own script averages the atoms' charges, and gives any maximum of the density on a bond between two like atoms of a non-metal or metalloid to those atoms.", "Electrons between the atoms, as in an electride, count as an atom's unless the density has a maximum there.", "The remaining notes are on the crystal's structure and ground state.", "Without a U, r²SCAN can turn an insulating oxide or halide with moments into a metal.", "r²SCAN can give a metal moments that are too large, or that the real one lacks, and can choose the wrong order."], "caution": "The crystal's structure or ground state is in some doubt; see the notes after the results.", "structure": {"cell": {"a": 5.436, "c": 8.094}, "sites": [["Sr", "4d", 0, 0.5, 0.25], ["Cu", "2a", 0, 0, 0], ["Rh", "2b", 0, 0, 0.5], ["O", "4e", 0, 0, 0.2597], ["O", "8h", 0.2037, 0.2999, 0]], "relaxed_in": "r²SCAN", "starting_structure": "a calculated one from the Open Quantum Materials Database"}, "values": {"mean_charges_e": {"Sr": 1.64, "Cu": 1.36, "Rh": 1.86, "O": -1.08}, "mean_basin_volumes_Å3": {"Sr": 15.3, "Cu": 7.9, "Rh": 9.7, "O": 11.9}}, "ground_state": {"method": "r²SCAN", "program": "our DFT code", "energy_above_hull_meV_per_atom": 25, "magnetic_order": "ferromagnetic"}, "notes_on_the_results": {"notes": ["The remaining notes are on the crystal's structure and ground state.", "The crystal's relaxation began in space group P-1 with 10 atoms in the primitive cell, and ended within 0.03 Å of the higher symmetry of space group I4/m.", "The Cu and Rh ions lie on a symmetry axis and, by a rough count from the net moment, may have their d level partly filled. Uniform strains that split it led to no clearly lower state, but no run started from a Jahn–Teller distortion that alternates from ion to ion. So r²SCAN could have missed a gap that needs such a distortion, or an order of the orbitals or charges.", "The ground state leaves out spin–orbit coupling, which is strong on Rh, and can change or remove the moments, and with them the order and any gap."]}, "run_times": {"this_property": ["Our DFT code, r²SCAN single point with Bader charges (10 atoms, 784 k-points, spin-polarised): 29 s on 16 vCPUs (AMD EPYC)."]}}